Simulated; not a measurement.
{"material": "In₀.₁₂₅Al₀.₅Ga₀.₃₇₅N/GaN on GaN(0001)", "family": "junctions of wurtzite nitrides and oxides", "design": {"substrate": "GaN", "face": "0001", "first": "In0.125Al0.5Ga0.375N", "second": "GaN"}, "method": "VASP, version 6.6.1. Each layer is strained to the substrate's lattice and relaxed in r²SCAN+rVV10, an alloy as one quasirandom cell of 32 atoms. Its band edges are HSE06's, plus the shift that spin–orbit coupling gives the valence edge at Γ in r²SCAN. An alloy's conduction edge is the centre of its lowest valley, by our own unfolding of the cell's states. A cubic alloy's valence edge comes from the centre of its cell's three top levels, which our own code splits again by the standard three-band formula, with the parent crystals' calculated splitting under that strain and the cell's own strength of spin–orbit coupling. A superlattice of the two, of 24 to 128 atoms and relaxed in r²SCAN, lines them up by the electrostatic potential at its inner atoms. Our own optimiser moves the atoms, and a step whose electrons don't converge is discarded and repeated with another algorithm.", "check_against_measurements": {"summary": "Against ten measured wurtzite junctions, all with GaN or ZnO as one side, changes in the barrier for holes were worse than predicting none. That comes from ScAlN on GaN, which missed a second-hand value (Jin et al., 2020, as quoted by Lonergan et al., 2026) by 0.79 eV. Our DFT code gives the same barrier within 0.01, and the cause is unchecked. Scandium was left out of these rules after that was seen. The other nine missed by 0.07 on average, where their measured barriers average only 0.11 and none is over 0.25, so they miss the bar too. Of four barriers for electrons, two came out at about half the measured value, and one at over twice it. Larger barriers are unchecked, and the gaps weren't scored.", "properties": {"barrier for electrons": {"bar": "missed, with only four measured junctions against the six needed, which were 0.18 eV off on barriers that average 0.33", "least_change_taken_as_resolved": "0.35 eV"}, "barrier for holes": {"bar": "missed, with an error in a change of 0.25 eV, or 0.09 without one junction with scandium, where predicting no change has 0.17 and the bar is half of that", "least_change_taken_as_resolved": "0.35 eV"}}, "failed": {"barrier for holes, counting one junction with scandium, which was then left out of the family": "an error in a change of 0.25 eV, against a bar of 0.09 and 0.17 for predicting no change"}}, "no_result": "The superlattice's relaxation did not settle.", "run_times": ["r²SCAN+rVV10 relaxation of a strained layer in VASP, 2 runs (4 to 32 atoms): 84 to 1,562 s each on 16 vCPUs (AMD EPYC, Intel Xeon).", "r²SCAN and HSE06 levels of a strained layer in VASP, 2 runs (4 to 32 atoms): 319 to 2,046 s each on 16 vCPUs (AMD EPYC).", "r²SCAN levels of a strained layer, without and with spin–orbit coupling, in VASP, 2 runs (4 to 32 atoms): 88 to 566 s each on 16 vCPUs (AMD EPYC).", "r²SCAN relaxation of the superlattice in VASP, 2 runs (96 atoms): 2,201 to 5,155 s each on 60 vCPUs (AMD EPYC)."]}